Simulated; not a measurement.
{"formula": "MgMn2(BO3)2", "space_group": "R3", "property": "Bader charges", "method": {"name": "r²SCAN+U (U = 1.7 eV on Mn), with Bader's analysis of the density", "program": "our DFT code", "known_error": "In our tests on over 100 crystals, our DFT code's and VASP's mean charges of an element differed by 0.01 e in the median, and by about 0.3 e at most, in perchlorates, where our DFT code's match a calculation with all the electrons."}, "notes": ["Sites are numbered by element in the order of the structure's list, and are given only where an element's atoms differ by 0.05 e or more.", "A Bader charge is not an oxidation state: in a salt it's usually smaller, and in an alloy it also counts how the atoms share the space.", "Our own script averages the atoms' charges, and gives any maximum of the density on a bond between two like atoms of a non-metal or metalloid to those atoms.", "The remaining notes are on the crystal's structure and ground state.", "In our tests on oxides of divalent Mn or Ni, the gap in r²SCAN with a U was mostly too narrow, by up to 1.8 eV.", "r²SCAN+U can choose the wrong magnetic order, or give one to a crystal that really has none."], "caution": "The crystal's structure or ground state is in some doubt; see the notes after the results.", "values": {"mean_charges_e": {"Mg": 1.76, "Mn": 1.55, "B": 2.41, "O": -1.61}, "charges_of_unlike_sites_e": {"Mn1": 1.58, "Mn2": 1.51}, "mean_basin_volumes_Å3": {"Mg": 4.8, "Mn": 10.1, "B": 1.6, "O": 13.7}}, "structure": {"cell": {"a": 4.849, "c": 16.235}, "sites": [["Mg", "3a", 0, 0, 0], ["Mn", "3a", 0, 0, 0.1891], ["Mn", "3a", 0, 0, 0.3767], ["B", "3a", 0, 0, 0.6059], ["B", "3a", 0, 0, 0.766], ["O", "9b", 0.0288, 0.6236, 0.4301], ["O", "9b", 0.0553, 0.373, 0.2746]], "relaxed_in": "r²SCAN+U (U = 1.7 eV on Mn)", "starting_structure": "a calculated one from the Materials Project"}, "ground_state": {"method": "r²SCAN+U", "program": "our DFT code", "energy_above_hull_meV_per_atom": 37, "magnetic_order": "ferrimagnetic"}, "notes_on_the_results": {"notes": ["The remaining notes are on the crystal's structure and ground state.", "The crystal's relaxation moved far from the starting structure.", "The crystal's relaxation began in space group P1 with 11 atoms in the primitive cell, and ended within 0.03 Å of the higher symmetry of space group R3."]}, "run_times": {"this_property": ["Our DFT code, r²SCAN+U single point with Bader charges (11 atoms, 360 k-points, spin-polarised): 45 s on 16 vCPUs (AMD EPYC)."]}}